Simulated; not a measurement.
{"property": "how strain changes a hop's barrier", "host": "zircon-type HfSiO4", "formula": "HfSiO4", "defect": "an interstitial W", "symbol": "W_i", "method": "Plane-wave PAW DFT, in a supercell of 180 sites with one k-point away from Γ, Gaussian smearing of 0.01 eV and no symmetry, at 0 K and without vibrations, dispersion or spin–orbit coupling. The starts are the lowest form and the highest saddle of the lowest path for long-range travel that a search with elastic bands had found in r²SCAN, without strain and with an older build. r²SCAN relaxed the atoms to 0.005 eV/Å without strain, and to 0.01 at each strain of the series. The saddle, to twice those forces, came from a minimum-mode search that tested its curvature and order once but not its ends, and was mostly followed by relaxations across that mode and our own Newton steps along it. HSE06 and PBEsol each moved the atoms again, without strain. Each method has its own lattice and elastic constants, and its cutoff's middle is 570 eV in r²SCAN, 510 eV in HSE06 and 510 eV in PBEsol. Each relaxed cell was searched for lower electronic states, with an open shell's net spin held. A strained one starts from the unstrained structure and magnetic order, so another form may come lower under strain. Dipoles come from the stress less the perfect supercell's, averaged over the defect's own symmetry. Charged formation energies have Kumagai and Oba's correction, with r²SCAN's static permittivity and its slope in the strain. Their dipoles take the band edge's own slope, in place of the program's estimated offset. A barrier is a plain difference of energies.", "known_error": "This kind missed its check against measurements. The main methods missed five measured migration volumes, all small, by 93% of their mean size on average. Only one was in a host with a gap, germanium, where r²SCAN has the right sign but over twice the size. No saddle's anisotropy was checked. A migration volume can depend on the supercell's size, mostly in oxides and Ge. In r²SCAN a larger supercell changed 13 of 77 migration volumes by over 10% and 0.5 Å³, with a median of 19% among those. Ten of them were among the 32 in oxides, and two among the five in Ge.", "definitions": "Strain and stress are positive in tension. The conventional cell's a lies along x and its b in the plane of x and y, and tensors are listed as xx, yy, zz, yz, xz and xy. The elastic dipole is minus the formation energy's slope in the strain, with the atoms' chemical potentials fixed. The relaxation volume is that energy's slope in the pressure, where 1 Å³ is 6.24 meV/GPa. It's the crystal's change of volume at a fixed number of sites. An atom's listed neighbours are only its nearest, and may leave out bonds that are over about a tenth longer. A charged defect's values depend on where its electrons go, and have the Fermi level tied to the valence band's top unless they name the conduction band. Where a strain splits either edge, dipoles and slopes take its mean. The barrier is the saddle's energy over the lowest form's, which needn't lie beside it, and leaves out the defect's formation. The migration dipole is the saddle's less the mean over the lowest form's orientations, and a positive migration volume means that pressure raises the barrier. Under biaxial strain the crystal is a film on the named plane with a free face, and under uniaxial stress a bar along the named direction with free sides, both by linear elasticity. Slopes are for the printed orientation under each equivalent plane or direction. The series takes at each sign the one that lowers the energy most, as if the defect could turn, and does so for the form and the saddle separately, so it gives the easiest copy of this hop, which needn't be enough for long-range travel. The barrier's slopes hold only while a strain splits the lowest form's orientations by less than kT.", "notes": ["This charge needn't be the stable one at a given Fermi level.", "Without strain, one such path runs only along one line, or any equivalent one, and the search found none as low that spreads further.", "All the methods share a supercell and k-point that needn't have the host's symmetry. Where an unpaired electron has nearly equal orbitals to choose from, that can pick one or turn the dipole."], "host_crystal": {"space_group": "I4_1/amd", "a_b_c_Å": {"r²SCAN": [6.581, 6.581, 5.971], "HSE06": [6.591, 6.591, 5.958], "PBEsol": [6.582, 6.582, 5.965]}, "volume_per_atom_Å3": {"r²SCAN": 10.78, "HSE06": 10.78, "PBEsol": 10.77}, "bulk_modulus_GPa": {"r²SCAN": 235, "HSE06": 231, "PBEsol": 226}, "elastic_constants_in_r²SCAN_GPa": {"C11": 448, "C12": 69, "C13": 156, "C33": 501, "C44": 117, "C66": 53}, "band_gap_eV": {"r²SCAN": 5.99, "HSE06": 7.24, "PBEsol": 5.37}, "gap_under_pressure_meV_per_GPa": {"r²SCAN": 24.8, "HSE06": 24.6, "PBEsol": 22.8}}, "lowest_form": {"charge": 2, "net_spin_μB": 2, "structure_in_r²SCAN": {"point_group_within_0.04_Å": "2", "in_words": "One W lies between the sites, with 6 O at 2.08 to 2.14 Å, 2 Si at 2.60 to 2.61 Å and 2 Hf at 2.71 to 2.72 Å. The host's other largest moves are O by 0.40 Å, O by 0.40 Å, O by 0.32 Å and O by 0.32 Å. The largest moments, in μB, are 1.43 on W.", "nearest_atoms_Å": ["W 0.00 0.00 0.00", "O 2.04 -0.35 0.26", "O -2.04 -0.35 -0.27", "O -0.41 1.73 1.19", "O 0.40 1.73 -1.20", "O 0.41 -1.45 -1.52", "O -0.41 -1.45 1.52", "Si -1.86 -1.67 0.73", "Si 1.86 -1.67 -0.74", "Hf 1.80 1.87 0.80", "Hf -1.80 1.87 -0.81"]}, "Bader_charges_and_volumes_in_r²SCAN": "W +1.54 e and 12.3 Å³; the perfect host's Hf +2.81 e and 9.4 Å³; the perfect host's O -1.53 e and 13.1 Å³; the perfect host's Si +3.32 e and 2.8 Å³", "elastic_dipole_eV": {"r²SCAN": [27.5, 14.8, 14.5, 0.0, -2.4, 0.0], "HSE06": [26.9, 14.1, 14.4, 0.0, -2.3, 0.0], "PBEsol": [25.1, 12.7, 13.5, 0.0, -2.6, 0.0]}, "relaxation_volume_Å3": {"r²SCAN": 13.4, "HSE06": 13.3, "PBEsol": 12.5}, "relaxation_volume_with_the_Fermi_level_at_the_conduction_band_Å3": {"r²SCAN": 21.3, "HSE06": 21.2, "PBEsol": 19.8}}, "saddle": {"charge": 2, "net_spin_μB": 2, "structure_in_r²SCAN": {"point_group_within_0.04_Å": "1", "in_words": "One W lies between the sites, with 5 O at 1.99 to 2.21 Å, 1 Si at 2.61 Å, 1 Hf at 2.62 Å and 1 Si at 2.84 Å. The host's other largest moves are O by 0.38 Å and Hf by 0.37 Å. The largest moments, in μB, are 1.44 on W.", "nearest_atoms_Å": ["W 0.00 0.00 0.00", "O -0.63 -1.87 0.28", "O 1.83 0.68 -0.63", "O -1.68 0.53 -1.15", "O -0.41 1.93 0.76", "O 1.52 -0.36 1.57", "Si -1.77 1.91 -0.20", "Hf 1.90 -1.78 -0.23", "Si -1.88 -1.65 1.34"]}, "Bader_charges_and_volumes_in_r²SCAN": "W +1.53 e and 12.9 Å³", "elastic_dipole_eV": {"r²SCAN": [27.8, 28.8, 12.3, -2.3, -2.9, 3.1], "HSE06": [27.4, 28.5, 12.0, -2.4, -3.0, 3.0], "PBEsol": [23.8, 26.0, 11.2, -2.5, -3.2, 1.9]}, "relaxation_volume_Å3": {"r²SCAN": 16.8, "HSE06": 17.0, "PBEsol": 15.4}, "relaxation_volume_with_the_Fermi_level_at_the_conduction_band_Å3": {"r²SCAN": 24.7, "HSE06": 24.9, "PBEsol": 22.8}}, "hop": {"largest_moves_between_its_ends": "W by (0.2, -0.1, -0.7) Å", "barrier_eV": {"r²SCAN": 1.1, "HSE06": 1.12, "PBEsol": 1.05}, "migration_dipole_eV": {"r²SCAN": [6.6, 7.7, -2.2, -2.3, -2.9, 3.1], "HSE06": [6.9, 8.0, -2.4, -2.4, -3.0, 3.0], "PBEsol": [4.9, 7.1, -2.3, -2.5, -3.2, 1.9]}, "migration_volume_Å3": {"r²SCAN": 3.4, "HSE06": 3.7, "PBEsol": 2.9}, "slopes_of_the_barrier": {"meV_per_%_of_biaxial_strain": {"(0 0 1)": {"r²SCAN": -156, "HSE06": -164, "PBEsol": -135}}, "meV_per_%_of_strain_under_uniaxial_stress": {"[1 0 0]": {"r²SCAN": -69, "HSE06": -72, "PBEsol": -52}, "[0 1 0]": {"r²SCAN": -80, "HSE06": -84, "PBEsol": -75}}}, "classical_rates_with_an_assumed_prefactor_of_1e13_per_s": {"at_400_°C": {"log10_of_hops_per_s": {"r²SCAN": 4.8, "HSE06": 4.6, "PBEsol": 5.2}, "factor_at_1_GPa_of_pressure": {"r²SCAN": 0.69, "HSE06": 0.67, "PBEsol": 0.73}, "range_of_the_methods_in_decades": 0.5}}}, "agreement_of_the_methods": "Each of the defect's volumes and slopes has 3 methods. Of the 8 that aren't close to zero, they agree on every sign, and their range is a median 10% of the largest size.", "series_in_r²SCAN": {"hydrostatic_pressure": {"volume_change_%": [-1.5, 0.0, 1.5], "pressure_GPa": [3.67, 0.0, -3.39], "lowest_form": {"mean_distance_from_W_to_its_6_nearest_O_Å": [2.117, 2.121, 2.126]}, "saddle": {"mean_distance_from_W_to_its_5_nearest_O_Å": [2.094, 2.096, 2.098]}, "barrier_eV": [1.169, 1.099, 1.02]}, "biaxial_strain_on_(0 0 1)": {"strain_%": [-2.0, -1.0, 0.0, 1.0, 2.0], "stress_GPa": [-9.27, -4.41, 0.0, 3.98, 7.53], "volume_change_per_unit_strain": 1.38, "lowest_form": {"mean_distance_from_W_to_its_6_nearest_O_Å": [2.109, 2.115, 2.121, 2.128, 2.134]}, "saddle": {"mean_distance_from_W_to_its_5_nearest_O_Å": [2.094, 2.095, 2.096, 2.097, 2.1]}, "barrier_eV": [1.383, 1.249, 1.099, 0.937, 0.768]}, "uniaxial_stress_along_[1 0 0]_unless_another_is_named": {"strain_%": [-1.0, 0.0, 1.0], "stress_GPa": [-4.13, 0.0, 3.83], "volume_change_per_unit_strain": 0.65, "lowest_form": {"direction": ["[0 1 0]", null, "[1 0 0]"], "mean_distance_from_W_to_its_6_nearest_O_Å": [2.119, 2.121, 2.124]}, "saddle": {"direction": ["[1 0 0]", null, "[0 1 0]"], "mean_distance_from_W_to_its_5_nearest_O_Å": [2.095, 2.096, 2.097]}, "barrier_eV": [1.227, 1.099, 1.073]}}, "run_times": ["r²SCAN relaxation and search for lower states of the perfect supercell, in the DFT code (180 atoms): 201 s on 16 vCPUs (AMD EPYC).", "r²SCAN relaxation and search for lower states, in the DFT code (181 atoms): 334 s on 16 vCPUs (Intel Xeon).", "r²SCAN relaxations and searches for lower states under strain of the perfect supercell, in the DFT code, 4 runs (180 atoms): 239 to 641 s each on 16 vCPUs (AMD EPYC).", "r²SCAN relaxations and searches for lower states under strain, in the DFT code (181 atoms): 3,178 s on 16 vCPUs (Intel Xeon 6975P-C).", "r²SCAN saddle search and search for lower states, in the DFT code (181 atoms): 2,700 s on 16 vCPUs (Intel Xeon 6975P-C).", "r²SCAN saddle searches and searches for lower states under strain, in the DFT code (181 atoms): 3,605 s on 16 vCPUs (AMD EPYC).", "HSE06 relaxation and search for lower states of the perfect supercell, in the DFT code (180 atoms): 38 s on one H200.", "HSE06 relaxation and search for lower states, in the DFT code (181 atoms): 2,620 s on 16 vCPUs (Intel Xeon).", "HSE06 saddle search and search for lower states, in the DFT code (181 atoms): 7,293 s on 16 vCPUs (Intel Xeon).", "PBEsol relaxation and search for lower states of the perfect supercell, in the DFT code (180 atoms): 111 s on 8 vCPUs (AMD EPYC).", "PBEsol relaxation and search for lower states, in the DFT code (181 atoms): 487 s on 8 vCPUs (Intel Xeon).", "PBEsol saddle search and search for lower states, in the DFT code (181 atoms): 789 s on 8 vCPUs (Intel Xeon)."]}